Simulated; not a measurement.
{"molecule": "GaCl2(NH3)", "what": "The cross section and rate for the ionisation of amminedichlorogallium by electrons, with its polarisability, in the gas", "formula": "H3Cl2GaN", "ligands": {"NH3": "ammine"}, "about": "Each species is calculated as one molecule in vacuum, in its lowest form found. Molecules are chosen to fill series, and some have never been made.", "series": ["The ions of MCl2(NH3), in the gas", "The ions of Ga(NH3)X2, in the gas", "The ions of GaCl2L (L neutral), in the gas", "The ions of GaClₙ(NH3), in the gas"], "method": {"structure": "The lowest form found of the neutral, a doublet, from starts that the learned potential OrbMol-v2 proposed. It was relaxed in ωB97X-D3(BJ), in PySCF.", "cross_section": "The binary-encounter-Bethe (BEB) model of Kim and Rudd (Phys. Rev. A 50, 3954), a formula with no fitted constant, on the binding and kinetic energies of Hartree–Fock orbitals from PySCF 2.15.1. Those are in def2-TZVP. The level with the largest share (98%) of the orbital that ωB97X-D3(BJ)'s ion lacks is moved to ωB97M-V's vertical ionisation energy, as is any that lies above that, and the others keep Hartree–Fock's energies, which are often too deep. The rates depend strongly on those levels, so they're rougher than the peak. It's the total over all the ions that a collision gives, but leaves out excitation followed by autoionisation. Orbitals of like energies are listed together. Atoms beyond Ne have that basis uncontracted, and SBKJC core potentials, after Huo and Kim (Chem. Phys. Lett. 319, 576). Ionisation from those cores is left out.", "on_G₀W₀'s_levels": "The same sum, on ωB97X-D3(BJ)'s orbitals in that basis, with their binding energies from PySCF's G₀W₀ (density-fitted, by analytic continuation), and with no level moved. Each estimates a band of the photoelectron spectrum, without spin–orbit coupling, though beyond about 20 eV a real band often breaks up into satellites. Levels that DFT puts deeper than 40 eV only keep DFT's energies, and are marked so. A level's make-up is Löwdin's, in the free atoms' orbitals. Each spin has levels of its own, which only roughly stand for the ion's multiplets.", "dipole_and_polarisability": "ωB97M-V without its VV10 term, in PySCF, with all electrons in x2c-TZVPPall and diffuse functions. The polarisability is the electronic part alone, from the dipole in small static fields."}, "checks_against_measurements": ["On 13 measured peak cross sections of main-group molecules (etchants, CO2 and halides of Si, Ga, Ge and Sn), BEB on Hartree–Fock's levels is off by a mean of 1.54 Å² (20.6%), and it misses the limits that were set beforehand (20% in values, 50% in their differences, and 85% of those with the right sign). Its mean signed error is -9.8%, and its largest is 3.71 Å². Its differences between related molecules are 38% off, and 10 of the 11 that are clearly not zero have the right sign. On those 13, BEB on G₀W₀'s levels is off by 22.7%, and misses the limits too. On 7 more (alcohols, oxides of nitrogen and C2H2), which are too few to judge, the two are off by 12.5% and 20.6%, or 16.1% and 19.5% with a rough value for SiMe4.", "The rates, and the cross sections away from the peak, aren't checked.", "On 240 measured photoelectron bands up to 20 eV, of 50 small closed-shell molecules with no metal (matched in order), G₀W₀ is off by a mean of 0.24 eV (1.6%) and at most 1.0 eV, which passes the limit of 3% that was set beforehand. On 58 measured first bands of closed shells, many with heavy atoms, G₀W₀ is off by a mean of 0.15 eV (1.3%) and at most 0.5 eV, which passes the limit of 3% that was set beforehand. Radicals' aren't checked.", "On 16 measured polarisabilities (of hydrides, halides, three metallocenes and OsO4), ωB97M-V is off by a mean of 0.31 Å³ (3.6%), which passes the limit of 6% that was set beforehand, as do its trends. It had no case like this one, so this counts as unchecked."], "vertical_ionisation_energy_eV": {"ωB97M-V": 7.99, "PBE0-D3(BJ)": 7.99, "r²SCAN-D4": 8.05, "B2GP-PLYP-D3(BJ)": 7.95, "CCSD(T)": 7.98}, "Hartree–Fock_orbitals_[binding_eV,kinetic_eV,electrons]": [[8.6, 24.5, 1, "moved to the ionisation energy"], [11.6, 24.4, 3], [11.9, 24.6, 4], [12.4, 22.0, 1], [12.6, 26.3, 1], [13.2, 26.0, 1], [13.7, 30.9, 1], [14.3, 33.1, 1], [16.7, 33.1, 1], [17.4, 30.7, 1], [20.0, 36.8, 4], [28.1, 28.9, 2], [28.5, 24.4, 2], [32.6, 342.1, 10], [34.1, 75.0, 2], [123.8, 166.7, 6], [179.8, 88.6, 2], [425.8, 601.8, 2]], "BEB_cross_section_Å²": {"8 eV": 0.00142, "10 eV": 0.273, "12 eV": 0.595, "15 eV": 2.32, "20 eV": 5.09, "30 eV": 8.82, "50 eV": 11.8, "70 eV": 12.3, "100 eV": 11.9, "200 eV": 9.42, "500 eV": 5.64, "1000 eV": 3.49}, "its_peak": {"eV": 71, "Å²": 12.3}, "BEB_rate_coefficient_for_Maxwellian_electrons_m³_per_s": {"kT = 2 eV": {"value": 4.5e-16, "with_the_methods'_highest_and_lowest_ionisation_energies": [4.4e-16, 4.6e-16]}, "kT = 3 eV": {"value": 3.2e-15, "with_the_methods'_highest_and_lowest_ionisation_energies": [3.1e-15, 3.2e-15]}, "kT = 5 eV": {"value": 1.9e-14, "with_the_methods'_highest_and_lowest_ionisation_energies": [1.9e-14, 1.9e-14]}, "kT = 10 eV": {"value": 9.1e-14, "with_the_methods'_highest_and_lowest_ionisation_energies": [9.1e-14, 9.2e-14]}}, "on_G₀W₀'s_levels": {"G₀W₀_levels_[binding_eV,kinetic_eV,electrons,make-up]": [[8.0, 26.9, 1, "35% Ga 4s, 29% Cl 3p"], [10.9, 25.2, 3, "99% Cl 3p"], [11.2, 27.7, 2, "90% Cl 3p"], [11.3, 24.1, 2, "95% Cl 3p"], [11.6, 22.8, 1, "88% Cl 3p"], [11.9, 27.6, 1, "87% Cl 3p"], [12.4, 27.6, 1, "88% Cl 3p"], [12.9, 34.8, 1, "52% Cl 3p, 28% N 2p"], [13.2, 36.8, 1, "45% Cl 3p, 34% N 2p"], [15.5, 31.4, 1, "46% N 2p, 22% Cl 3p"], [15.9, 29.6, 1, "41% N 2p, 27% Ga 4s"], [18.9, 38.0, 4, "66% N 2p, 30% H 1s"], [23.9, 96.2, 3, "67% Cl 3s, 21% Ga 3d"], [24.3, 106.7, 1, "63% Cl 3s, 25% Ga 3d"], [26.5, 267.6, 4, "77% Ga 3d"], [26.6, 353.1, 6, "100% Ga 3d"], [30.1, 52.3, 2, "60% N 2s, 33% H 1s"], [105.6, 165.6, 6, "100% Ga 3p", "DFT's"], [156.5, 87.9, 2, "100% Ga 3s", "DFT's"], [394.4, 601.4, 2, "100% N 1s", "DFT's"]], "BEB_cross_section_Å²": {"10 eV": 0.247, "12 eV": 0.866, "15 eV": 2.92, "20 eV": 5.98, "30 eV": 9.97, "50 eV": 13.0, "70 eV": 13.5, "100 eV": 13.0, "200 eV": 10.3, "500 eV": 6.22, "1000 eV": 3.86}, "its_peak": {"eV": 70, "Å²": 13.5}, "BEB_rate_coefficient_for_Maxwellian_electrons_m³_per_s": {"kT = 2 eV": 5.3e-16, "kT = 3 eV": 3.8e-15, "kT = 5 eV": 2.2e-14, "kT = 10 eV": 1e-13}, "agreement": "Its first level, at 8.04 eV, is 1% above ωB97M-V's vertical ionisation energy. Its peak is 10% above that on Hartree–Fock's levels, and its rate at kT = 3 eV is 20% above theirs."}, "in_ωB97M-V": {"dipole_moment_D": 5.82, "mean_polarisability_Å³": 11.3}, "atoms_in_ωB97X-D3(BJ)_Å": "Ga 0.000 0.000 0.000; Cl 2.190 -0.024 0.173; Cl -0.770 1.445 -1.465; N -0.279 1.293 1.674; H -1.248 1.564 1.807; H 0.257 2.127 1.448; H 0.086 0.903 2.536", "run_times": ["ωB97X-D3(BJ) relaxations of a neutral species, with its vibrations, and its single points in four functionals and with spin–orbit coupling, and its ions at that structure, its Hartree–Fock orbitals and its dipole in small fields, in PySCF (7 atoms): 463 s on 4 vCPUs (AMD EPYC).", "ωB97X-D3(BJ) single points of a neutral and its cation, with the neutral's Hartree–Fock orbitals and G0W0 levels, in PySCF (7 atoms): 97 s on 4 vCPUs (AMD EPYC)."]}